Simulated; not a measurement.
{"guest": "Ge", "face": "Ni(100)", "about": "Ge in place of Ni, from the face inwards. That bears on whether it gathers at the face of a growing film of Ni, or is buried in it.", "method": "Plane-wave PAW DFT in VASP 6.6.1, with its usual datasets at 450 eV. rev-vdW-DF2 made the structures, from the proposals of the learned potential PET-MAD. RPBE, BEEF-vdW and r²SCAN+rVV10 are single points on those, with all lengths scaled to each one's own lattice. The face is an ideal one, in a small cell with no other defect, and energies are electronic unless they say otherwise. The slab is Ni63, 10.4 Å thick with its lowest 18 atoms held, in a cell of 0.55 nm² by 24 Å. Its k-mesh is 3×3 for structures and 5×5 for energies, which are extrapolated from a Gaussian smearing of 0.2 eV, and have a dipole correction. The slab is a ferromagnet in every run, and rev-vdW-DF2's nonlocal term has its form for spin. Against rev-vdW-DF2's, lengths are +1.8% in RPBE, +1.2% in BEEF-vdW, -0.6% in r²SCAN+rVV10. The guest is counted from solid Ge, and the atom that it replaces from ferromagnetic solid Ni.", "search": "One Ni atom was replaced in each of 4 of its planes. At each site, PET-MAD relaxed 32 starts up to 1.5 Å off the site, and DFT the lowest one or two that stayed within 2.4 Å of it and left the other atoms on theirs. Any structure in which whole planes of the film had slid was set aside, even if lower, since these values are for the unfaulted film. The guest may be lower between the atoms, on top of the face, or where a neighbour has filled the site, none of which is sought here, and nor is any barrier.", "known_errors": ["Our check against measurements, mostly quoted ones, had only lone atoms in pure metals, with no halogen and only two on a lattice site. It added the interstitials' zero-point energies. For the deepest H's energy against the enthalpy of solution in the bulk, in 14 cases (H), rev-vdW-DF2 was off by a mean 0.11 eV (24% of their mean size), and by 21% in the changes between them, which met our mark. The first figure is 42% in RPBE, 52% in BEEF-vdW and 23% in r²SCAN+rVV10. For the face's state against the deepest, beside the enthalpy of segregation, in 15 cases (C, S, Si and H), rev-vdW-DF2 was off by a mean 0.29 eV (23% of their mean size), and by 56% in the changes between them, which missed our mark. The first figure is 25% in RPBE, 25% in BEEF-vdW and 30% in r²SCAN+rVV10. Those on a lattice site were off by 0.70 eV (50%) and 0.75 eV (79%), against measurements that we had marked beforehand as weak.", "In random samples, the differences between a case's states and tops moved by a mean 0.01 eV (1% of their mean size) and at most 0.10 eV, in 174 cases, with two more k-points each way in rev-vdW-DF2. Lone atoms' formation energies then moved by a mean 0.01 eV (1% of their mean size) and at most 0.14 eV, in 171 cases. The Bader charges' grid wasn't tested.", "Our DFT code, a second code with its own datasets, differed on the energies between states and tops by a mean 0.02 eV (1% of their mean size) and at most 0.14 eV, in 122 cases, and in r²SCAN+rVV10 by a mean 0.02 eV (1% of their mean size) and at most 0.15 eV, in 122 cases. It didn't repeat the formation energies.", "On lattice sites, a larger slab moved those differences in rev-vdW-DF2 by a mean 0.11 eV (13% of their mean size) and at most 0.53 eV, in 18 cases, and the formation energies by a mean 0.09 eV (5% of their mean size) and at most 0.59 eV, in 20 cases.", "Between the atoms, a larger slab moved those differences in rev-vdW-DF2 by a mean 0.08 eV (4% of their mean size) and at most 0.37 eV, in 9 cases, and the formation energies by a mean 0.05 eV (4% of their mean size) and at most 0.20 eV, in 9 cases.", "With three times the starts, on the same potential, 1 of 119 states and 1 of 15 tops were new or over 0.05 eV lower."], "sites": [{"site_under_the_outermost_atoms_Å": 0.0, "the_guest_lies": "in the site", "formation_energy_eV": {"rev-vdW-DF2": -1.67, "RPBE": -1.48, "BEEF-vdW": -1.51, "r²SCAN+rVV10": -1.66, "range": "0.19 eV, 12% of their mean size", "signs": "agree"}, "energy_over_that_at_5.2_Å_eV": {"rev-vdW-DF2": -0.78, "RPBE": -0.69, "BEEF-vdW": -0.69, "r²SCAN+rVV10": -0.84, "range": "0.15 eV, 20% of their mean size", "signs": "agree"}, "in_rev-vdW-DF2": {"move_off_the_site_Å": 0.16, "height_over_the_clean_face's_outermost_atoms_Å": 0.16, "nearest_neighbours_Å": {"Ni": [2.46, 2.46, 2.46, 2.46, 2.55, 2.55, 2.55, 2.55]}, "bader_charge_e": 0.15, "largest_move_of_a_film_atom_Å": 0.02, "change_of_the_cell's_moment_μB": -2.1, "it_and_its_neighbours_Å": "Ge 0.00 0.00 0.16; Ni 2.46 0.00 0.02; Ni 0.00 2.46 0.02; Ni 0.00 -2.46 0.02; Ni -2.46 0.00 0.02; Ni 1.23 1.24 -1.70; Ni 1.23 -1.24 -1.70; Ni -1.24 1.24 -1.70; Ni -1.24 -1.24 -1.70"}}, {"site_under_the_outermost_atoms_Å": 1.7, "the_guest_lies": "in the site", "formation_energy_eV": {"rev-vdW-DF2": -0.8, "RPBE": -0.7, "BEEF-vdW": -0.74, "r²SCAN+rVV10": -0.68, "range": "0.12 eV, 16% of their mean size", "signs": "agree"}, "energy_over_that_at_5.2_Å_eV": {"rev-vdW-DF2": 0.09, "RPBE": 0.09, "BEEF-vdW": 0.08, "r²SCAN+rVV10": 0.15, "range": "0.07 eV, 68% of their mean size", "signs": "agree"}, "in_rev-vdW-DF2": {"move_off_the_site_Å": 0.03, "height_over_the_clean_face's_outermost_atoms_Å": -1.66, "nearest_neighbours_Å": {"Ni": [2.45, 2.45, 2.46, 2.46, 2.48, 2.48, 2.48, 2.48, 2.5, 2.5, 2.5, 2.5]}, "bader_charge_e": 0.3, "largest_move_of_a_film_atom_Å": 0.06, "change_of_the_cell's_moment_μB": -2.8, "it_and_its_neighbours_Å": "Ge 0.00 0.00 -1.66; Ni -1.24 -1.24 0.05; Ni 1.24 1.24 0.05; Ni 1.25 -1.24 0.05; Ni -1.24 1.25 0.05; Ni 0.00 -2.48 -1.66; Ni -2.48 0.00 -1.66; Ni 2.48 0.00 -1.66; Ni 0.00 2.48 -1.66; Ni -1.24 -1.24 -3.44; Ni 1.24 -1.24 -3.44; Ni -1.24 1.24 -3.44; Ni 1.24 1.24 -3.44"}}, {"site_under_the_outermost_atoms_Å": 3.4, "the_guest_lies": "in the site", "formation_energy_eV": {"rev-vdW-DF2": -0.87, "RPBE": -0.76, "BEEF-vdW": -0.79, "r²SCAN+rVV10": -0.77, "range": "0.11 eV, 14% of their mean size", "signs": "agree"}, "energy_over_that_at_5.2_Å_eV": {"rev-vdW-DF2": 0.02, "RPBE": 0.03, "BEEF-vdW": 0.03, "r²SCAN+rVV10": 0.05, "range": "0.03 eV, of values near zero", "signs": "too near zero to tell"}, "in_rev-vdW-DF2": {"move_off_the_site_Å": 0.02, "height_over_the_clean_face's_outermost_atoms_Å": -3.43, "nearest_neighbours_Å": {"Ni": [2.48, 2.48, 2.48, 2.48, 2.49, 2.49, 2.49, 2.49, 2.51, 2.51, 2.51, 2.51]}, "bader_charge_e": 0.26, "largest_move_of_a_film_atom_Å": 0.05, "change_of_the_cell's_moment_μB": -2.6, "it_and_its_neighbours_Å": "Ge 0.00 0.00 -3.43; Ni 0.00 -2.48 -3.42; Ni 2.48 0.00 -3.42; Ni -2.48 0.00 -3.42; Ni 0.00 2.48 -3.42; Ni 1.24 -1.24 -5.20; Ni -1.24 -1.24 -5.20; Ni 1.24 1.24 -5.20; Ni -1.24 1.24 -5.20; Ni -1.24 -1.24 -1.64; Ni 1.24 -1.24 -1.64; Ni 1.24 1.24 -1.64; Ni -1.24 1.24 -1.64"}}, {"site_under_the_outermost_atoms_Å": 5.2, "the_guest_lies": "in the site", "formation_energy_eV": {"rev-vdW-DF2": -0.89, "RPBE": -0.79, "BEEF-vdW": -0.82, "r²SCAN+rVV10": -0.82, "range": "0.10 eV, 12% of their mean size", "signs": "agree"}, "in_rev-vdW-DF2": {"move_off_the_site_Å": 0.02, "height_over_the_clean_face's_outermost_atoms_Å": -5.18, "nearest_neighbours_Å": {"Ni": [2.48, 2.48, 2.48, 2.48, 2.49, 2.49, 2.49, 2.49, 2.49, 2.5, 2.5, 2.5]}, "bader_charge_e": 0.26, "largest_move_of_a_film_atom_Å": 0.04, "change_of_the_cell's_moment_μB": -2.5, "it_and_its_neighbours_Å": "Ge 0.00 0.00 -5.18; Ni 2.48 0.00 -5.18; Ni 0.00 -2.48 -5.18; Ni 0.00 2.48 -5.18; Ni -2.48 0.00 -5.18; Ni 1.24 -1.24 -3.41; Ni 1.24 1.24 -3.41; Ni -1.24 -1.24 -3.41; Ni -1.24 1.24 -3.41; Ni 1.24 -1.24 -6.95; Ni 1.24 1.24 -6.95; Ni -1.24 -1.24 -6.95; Ni -1.24 1.24 -6.95"}}], "run_times": ["rev-vdW-DF2 single points on a crystal at several volumes in VASP, 2 runs (1 to 2 atoms): 356 to 756 s each on 16 vCPUs (AMD EPYC).", "RPBE single points on a crystal at several volumes in VASP, 2 runs (1 to 2 atoms): 40 to 41 s each on 16 vCPUs (AMD EPYC).", "BEEF-vdW single points on a crystal at several volumes in VASP, 2 runs (1 to 2 atoms): 380 to 414 s each on 16 vCPUs (AMD EPYC).", "r²SCAN+rVV10 single points on a crystal at several volumes in VASP, 2 runs (1 to 2 atoms): 106 to 207 s each on 16 vCPUs (AMD EPYC).", "a search with the learned potential PET-MAD, 5 runs (63 atoms): 62 to 85 s each on 16 vCPUs (AMD EPYC, Intel Xeon).", "rev-vdW-DF2 relaxation of a slab in VASP, with the learned potential PET-MAD choosing the steps, 6 runs (63 atoms): 2,278 to 3,410 s each on 16 vCPUs (AMD EPYC).", "rev-vdW-DF2 single point on a slab in VASP, with Bader's charges by critic2, 5 runs (63 atoms): 3,148 to 5,077 s each on 16 vCPUs (AMD EPYC, Intel Xeon).", "RPBE, BEEF-vdW and r²SCAN+rVV10 single points on a slab in VASP, 5 runs (63 atoms): 12,526 to 23,074 s each on 16 vCPUs (AMD EPYC, Intel Xeon)."]}